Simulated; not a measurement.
{"formula": "FeAsS", "space_group": "P2_1/c", "property": "surface energy and band edges", "of": {"face": "(1 0 0)", "termination": "As, with Fe at 0.74 Å beneath it as cut"}, "method": {"name": "r²SCAN on a slab, with HSE06 for the band edges that are marked so", "program": "dft", "known_error": "In our tests on ten faces, ionisation energies were on average 0.4 eV off in HSE06 and 0.8 in r²SCAN, and up to 1.1 and 1.7 too low (MgO), and seven faces' affinities 0.3 and 0.4 eV off on average, and up to 0.9 and 1.2; the surface energy is untested."}, "notes": ["The slab has no spin, so any moment that Fe would take up at the face is left out.", "The band edges are the crystal's own, and leave out the face's states in the gap.", "The cut breaks 12.4 Fe–As (2.40 Å) bonds per nm², for the two new faces together.", "The slab is bare and stoichiometric. A learned potential (PET-OMat) chose its cut and starting positions, from which r²SCAN relaxed it, with its middle held. A reconstruction may have been missed."], "caution": "Some of these results are doubtful; see the notes after them.", "structure": {"cell": {"a": 5.697, "b": 5.643, "c": 5.714, "beta": 111.72}, "sites": [["Fe", "4e", 0.2126, 0.0087, 0.2038], ["As", "4e", 0.3527, 0.6304, 0.1288], ["S", "4e", 0.1523, 0.1304, 0.8225]], "relaxed_in": "r²SCAN", "starting_structure": "a measured one from the Crystallography Open Database", "slab": {"atoms": 36, "thickness_A": 15.9, "surface_cell": {"a": 5.64, "b": 5.71, "gamma": 90.0}}}, "values": {"surface_energy_J_per_m2": 1.18, "ionisation_energy_eV": 5.17, "electron_affinity_eV": 4.35, "ionisation_energy_hse06_eV": 5.45, "electron_affinity_hse06_eV": 4.17, "gap_at_face_eV": 0.27, "empty_surface_states_below_conduction_bottom_eV": 0.55, "tensile_surface_stress_averaged_over_directions_N_per_m": 0.8, "outer_atoms_move_out_from_slab_middle_A": {"As": -0.08}}, "ground_state": {"method": "r²SCAN", "program": "dft", "energy_above_hull_meV_per_atom": 5, "magnetic_order": "none"}, "notes_on_the_results": {"notes": ["The band edges in HSE06 rest on its gap for the crystal, of 1.28 eV. If this gap lies between the filled and the empty d levels of Fe, HSE06 may overstate it, since in pyrite it sets such levels over 1 eV farther apart than GW does (Zhang and Jiang, 2021, Front. Chem. 9, 747972).", "Another cut of this face gives 1.28 J/m².", "The remaining notes are on the crystal's structure and ground state.", "At its size, the gap in r²SCAN is typically 20 to 40% too narrow, by our tests, and can be under half the real one."]}, "run_times": {"this_property": ["The learned potential PET-OMat, first guess at the structure, which DFT may not use (12 atoms): 13 s on 4 vCPUs (AMD EPYC).", "The learned potential PET-OMat, screening and relaxations of candidate slabs, 3 runs (at most 128 atoms): from 32 s (1 face) to 4.4 min (14 faces) on 16 vCPUs (AMD EPYC), summing to 5.7 min.", "r²SCAN relaxation in a fixed cell, 10 runs (cell with vacuum): from 19 s (24 atoms, 16 k-points, 6 steps) to 69 s (36 atoms, 49 k-points, 6 steps) on 16 vCPUs (AMD EPYC), summing to 5.0 min.", "r²SCAN single point, 9 runs: from 10 s (36 atoms, 25 k-points, cell with vacuum) to 81 s (36 atoms, 100 k-points, cell with vacuum) on 16 vCPUs (AMD EPYC), summing to 4.8 min.", "r²SCAN single point, 7 runs: from 13 s (24 atoms, 9 k-points, cell with vacuum) to 40 s (24 atoms, 25 k-points, cell with vacuum) on 4 vCPUs (AMD EPYC), summing to 2.5 min.", "HSE06 single point with band energies (12 atoms, 96 k-points, bands at 7 k-points): 19 s on 16 vCPUs (AMD EPYC).", "HSE06 single point (12 atoms, 96 k-points): 55 s on 16 vCPUs (AMD EPYC).", "r²SCAN single point with band energies, 2 runs (12 atoms, bands at 1 k-point): 13 s (96 k-points) and 14 s (5×5×5 k-mesh) on 4 vCPUs (AMD EPYC).", "r²SCAN single point with band energies, 2 runs (36 atoms, 25 k-points, cell with vacuum): 30 s (bands at 28 k-points) and 40 s (bands at 38 k-points) on 16 vCPUs (AMD EPYC).", "HSE06 single point, 4 runs (24 atoms, cell with vacuum): from 42 s (9 k-points) to 92 s (16 k-points) on 16 vCPUs, summing to 4.4 min.", "Together these used 6.2 vCPU-hours.", "These runs were for 4 cuts of its faces together."]}}